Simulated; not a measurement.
{"property": "adsorption energy", "adsorbate": "SiH2(NHtBu)2", "adsorbate_name": "bis(tert-butylamino)silane", "adsorbate_formula": "C8H22N2Si", "surface": "bare Ir(111)", "series": ["Adsorption of the disubstituted silanes, SiH2X2, on bare Ir(111), changing the group X", "Adsorption of SiH2(NHtBu)2 on the close-packed faces of bare metals, changing the metal"], "definition": "The energy of the slab with one adsorbate, less those of the relaxed clean slab and the free adsorbate, so that a negative one means binding. It has no zero-point, thermal or spin–orbit term.", "method": "Plane-wave PAW DFT, with a dipole correction and Gaussian smearing of 0.2 eV, extrapolated to none. r²SCAN+rVV10 relaxed the slabs at a cutoff of 570 eV with a shifted 2×2 mesh, and their energies are single points with a shifted 3×3 mesh. rev-vdW-DF2 and vdW-DF2 each relaxed the lowest structure and its references again, with no search of its own (so a looser form may be lower in it) and with the slab scaled to its own lattice, at 510 eV (570 for vdW-DF2). The free adsorbate is in a box, at Γ with 0.01 eV of smearing, relaxed from a conformer that the learned potential OrbMol chose. The DFT code's cutoffs are the middle of a smooth edge, and its single points have its search for lower electronic states. The slab's runs have no spin.", "slab": "The slab was cut from the bulk crystal, with 4 atomic layers. The lowest 2 are held at the bulk's places. Its pattern was then repeated in a wider cell. Its cell has 100 Ir, and one adsorbate on one side, which is 0.63 per nm².", "search": "The learned potential PET-MAD with D3 and another learned potential proposed poses from 240 starts and 48 further moves. DFT took a few steps in 17 trials, and went on to relax 13. The search was for the whole molecule, and didn't look for its reactions, whose products may lie much lower. Whichever whole structure was lowest was relaxed further, with a tolerance of 0.005 eV/Å, and 1 that then reacted was dropped, with any similar ones. Starts were put in contact, so a barrier may lie between the gas and a structure here.", "known_errors": "Against 16 measured energies of NH₃ and small organic molecules on Cu, Ag, Au and Pt, r²SCAN+rVV10 failed our check. It missed them by 0.22 eV on average (31% of their mean), always binding too strongly, and changes between like cases by 0.22 eV (42%). The other methods' errors in the energies were 11% in rev-vdW-DF2, 34% in vdW-DF2 and 55% in RPBE (4 cases). None of those adsorbates had Si. Against the RPA on its own structures, on Cu, Ru, Mo and TiN, r²SCAN+rVV10 bound molecules more strongly by 0.42 eV on average (44%, in 38 cases), and atoms and radicals by 0.45 eV (12%, in 17). rev-vdW-DF2 did so by 21% and 13%. In 70 random cases, two searches that were at least as thorough as this one differed by over 0.05 eV in five (by up to 1.2 eV, or about 50%), and in a sixth only one of them found a minimum with the molecule whole. So a lower structure is missed in a few per cent or more. In 25 cases, 1.3 to 2 times the area moved the energy by 0.02 eV on average (1%), and 0.19 at most. On ten metallic faces two more held layers moved CO's and O's energies by 0.06 eV on average (2%), and by 0.13 at most. ", "adsorption_energy_eV": {"r²SCAN+rVV10": -0.96, "rev-vdW-DF2": -0.72, "vdW-DF2": -0.6}, "lower_product_from_another_start": {"about": "So in r²SCAN+rVV10 the whole adsorbate is at best metastable. The barrier to this wasn't calculated and may be high, and other products may lie lower.", "binding": "It is split into C8H20N2Si (bonded to the surface's Ir) and 2 × H (bonded to the surface's Ir). Within the adsorbate 2 Si–H bonds opened.", "energy_from_the_same_zero_eV": {"r²SCAN+rVV10": -4.52, "rev-vdW-DF2": -3.91}}, "log10_of_the_desorption_rate_per_s": {"about": "Only an estimate, which takes the binding energy for the barrier. Its prefactor of 1e16 per second is assumed, and could be off by two or three powers of ten. Each 0.1 eV of error in the energy is about another, and r²SCAN+rVV10 mostly binds too strongly, so the true rate is probably higher, and may lie outside the range. A reaction may come first.", "150 °C": {"r²SCAN+rVV10": 5, "range_over_the_functionals": [5, 9]}, "300 °C": {"r²SCAN+rVV10": 8, "range_over_the_functionals": [8, 11]}}, "in_r²SCAN+rVV10": {"geometry": {"about": "A bond here is a distance within 0.4 Å of the sum of two covalent radii, or 0.3 Å with H.", "binding": "1 of its H is bonded to 1 Ir of the surface.", "bonds_to_the_surface": {"adsorbate H (which had bonds to 1 C) to surface Ir": {"ang": [2.01], "bond_index_ICOBI": [0.07]}}, "height_of_its_lowest_C_over_the_outermost_Ir_ang": 2.94, "its_most_changed_bonds_free_and_adsorbed_ang": {"C–H": [[1.092, 1.132], [1.091, 1.105], [1.091, 1.097], [1.09, 1.094]], "Si–N": [[1.712, 1.722], [1.72, 1.724]]}, "largest_move_in_the_slab_but_for_H_ang": {"Ir": 0.03}, "shortest_distance_to_its_periodic_images_ang": 5.54}, "parts_of_the_energy_eV": {"straining_the_slab": 0.01, "straining_the_adsorbate": 0.11, "between_its_periodic_images_without_the_slab": 0.0, "joining_the_two_in_those_shapes": -1.08}, "rVV10's_term_within_the_whole_eV": -0.76, "bader_charges_e": {"net_on_the_adsorbate's_atoms": 0.12, "at_its_closest_bonds_before_and_after": {"adsorbate H (which had bonds to 1 C)": [-0.02, -0.05], "surface Ir": [-0.07, -0.03]}}, "dipole_of_the_free_adsorbate_debye": 1.26, "work_function_clean_and_covered_eV": [5.62, 5.02], "d_band_centre_of_the_clean_site_from_the_fermi_level_eV": {"Ir": -2.31}, "structure": {"about": "In Å, from the slab's nearest atom, with z along the outward normal.", "cell_ang": [[13.555, 0.0, 0.0], [-6.777, 11.739, 0.0], [0.0, 0.0, 31.0]], "adsorbate": ["Si -1.16 2.15 5.70", "H -0.43 2.32 6.99", "H -2.63 2.17 5.90", "C 0.46 5.23 5.69", "C 0.29 4.32 4.46", "C 1.53 3.44 4.29", "C 0.10 5.18 3.22", "N -0.90 3.46 4.61", "H 1.32 5.89 5.56", "H -0.43 5.84 5.83", "H 0.62 4.63 6.59", "H 1.47 2.85 3.38", "H 2.43 4.07 4.23", "H 1.66 2.76 5.14", "H 0.97 5.83 3.05", "H -0.79 5.82 3.30", "H -0.03 4.53 2.34", "H -1.75 3.97 4.37", "C -0.83 -1.64 4.21", "C -0.95 -0.14 3.98", "C -2.37 0.21 3.53", "C 0.06 0.31 2.91", "N -0.63 0.59 5.21", "H 0.18 -1.90 4.54", "H -1.54 -1.97 4.97", "H -1.03 -2.19 3.28", "H -3.10 -0.06 4.29", "H -2.47 1.27 3.29", "H -2.61 -0.35 2.62", "H 1.09 0.10 3.19", "H -0.06 1.37 2.69", "H -0.15 -0.30 1.98", "H 0.19 0.22 5.67"], "nearest_atoms_of_the_slab": ["Ir 0.00 0.00 0.00", "Ir 0.00 4.70 -0.02", "Ir -2.73 0.00 -0.03", "Ir -1.36 -2.36 -0.03", "Ir -1.36 2.36 -0.03", "Ir 1.36 2.36 -0.03", "Ir 1.36 -2.36 -0.03", "Ir 1.36 7.05 -0.03", "Ir 2.72 0.00 -0.03", "Ir -2.72 4.70 -0.03", "Ir -1.36 7.05 -0.03", "Ir -4.07 -2.35 -0.03", "Ir 2.71 4.70 -0.03", "Ir -4.07 2.35 -0.03", "Ir -5.42 0.00 -0.03"]}}, "as_the_other_functionals_relaxed_it": {"rev-vdW-DF2": {"lattice_longer_by_percent": 0.6, "binding": "Its H is near enough to the surface's Ir for a long or partial bond.", "distance_from_its_H_to_Ir_ang": 2.09}, "vdW-DF2": {"lattice_longer_by_percent": 4.0, "binding": "No atom of it is within bonding distance of the surface, and it has no ordinary hydrogen bond.", "distance_from_its_H_to_Ir_ang": 2.74}}, "orbital_levels_from_the_vacuum_eV": {"about": "An empty level within 1.2 eV of the vacuum is left out.", "r²SCAN+rVV10": {"free_adsorbate": {"highest_filled": -5.37}}}, "runs_below": "They are those on the slab with its adsorbate, and any that ran out of memory. The references' had like inputs, and are left out with their warnings. The first steps were stopped after six on purpose, which the DFT code can call a failure.", "run_times": ["relaxations with a learned potential, and not DFT (133 atoms): 46 s on one shared H100.", "search for poses with the learned potential PET-MAD-S 1.6.0 and D3 (133 atoms): 1,648 s on 16 vCPUs (Intel Xeon).", "run in the DFT code that needed more memory, 25 runs: 132 to 1,327 s each on 8 vCPUs (AMD EPYC, Intel Xeon).", "r²SCAN+rVV10 first steps from several poses in the DFT code, 5 runs (133 atoms): 703 to 3,410 s each on 16 vCPUs (AMD EPYC, Intel Xeon).", "r²SCAN+rVV10 relaxation, 15 runs (133 atoms): 152 to 2,464 s each on 16 vCPUs (AMD EPYC, Intel Xeon).", "r²SCAN+rVV10 single point, 3 runs (133 atoms): 1,089 to 2,847 s each on 16 vCPUs (AMD EPYC, Intel Xeon).", "rev-vdW-DF2 relaxation, 2 runs (133 atoms): 375 to 830 s each on 16 vCPUs (AMD EPYC).", "rev-vdW-DF2 single point, 2 runs (133 atoms): 114 to 149 s each on 32 vCPUs (AMD EPYC, Intel Xeon).", "vdW-DF2 relaxation, 2 runs (133 atoms): 646 to 791 s each on 16 vCPUs (AMD EPYC, Intel Xeon).", "vdW-DF2 single point, 2 runs (133 atoms): 128 to 315 s each on 32 vCPUs (AMD EPYC, Intel Xeon)."]}